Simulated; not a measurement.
{"material": "amorphous SiO₂/largely crystalline HfO₂ with an oxide layer of 50% Gd and 50% Ta", "family": "dipole layers between amorphous silica and largely crystalline hafnia", "design": {"dopant": "Gd", "codopant": "Ta", "share": 50}, "added_cations_1e14_per_cm2": {"Gd": 3.63, "Ta": 3.63}, "method": "Learned potentials made this structure. NEP89 quenched the two films, and PET-MAD relaxed them, and then, with every mass set to 25 u, melted the middle of the stack at 5000 K, held it at 3200 K for 4.5 ps, cooled it to 1400 K in 9 ps and then to 100 K, and relaxed it. r²SCAN in VASP at 420 eV (PAW, Γ point, dipole correction) then relaxed it for up to 12 steps, towards 0.12 eV/Å. Atoms tagged 0 stayed where the potentials put them, and those tagged 2 moved as one body. A threshold shift is the vacuum step of a blank, which is the same stack with a layer of HfO₂, less this stack's. The learned potential is poor for open 4f shells, so it melted Y in place of Gd, and only the DFT relaxation tells the two apart. There Gd is trivalent, with its 4f electrons held in the core, so their levels are left out of the gap. Our DFT code has no PAW file of Eu, Gd or Yb with 4f in the core, so VASP calculated these cells. The undoped ones are our DFT code's.", "check_against_measurements": "This method missed its check: for six elements, differences between mean shifts were 0.32 V off, where 0.25 was allowed and predicting no change gives 0.44. That supports a large change's direction, and not its size. The other quantities are unchecked. Measured with Gd alone, in other stacks: about −0.35 V from a cap of unknown dose, though +0.11 V without the gate's silicon overlayer (Caraveo-Frescas et al., Applied Physics Letters, 2012).", "limits": "There is no silicon channel, gate metal or fixed charge, and the layer was put at the interface by hand. The potentials have no explicit long-range electrostatics. PET-MAD's energies favour large dipoles more than r²SCAN's do, so it probably exaggerates differences between layers. The slab's free faces can set its gap. The melt's height is fixed by an assumed volume for each oxide, which the added thickness mostly repeats.", "note": "This is one small glass. Its step scatters from glass to glass by 0.6 to 1.2 V, depending on the layer, so only the mean of many is a prediction. A state's shares are of its weight inside VASP's PAW spheres, and another division would give other shares.", "zero_of_the_shifts": "The blank only adds HfO₂ to HfO₂, which should shift nothing, yet its vacuum step lies 0.26 ± 0.05 V from that of the stack with no layer, for an unknown cause. So the zero of these shifts is unsure by about that much, and those from the blank were mostly more negative than the measured ones. This layer's mean shift is negative from the blank and positive from the stack with no layer, so the calculation doesn't show which way it moves a threshold.", "threshold_shift_of_all_cells_V": {"mean": -0.164, "standard_error": 0.07, "cells": 128, "mean_from_the_stack_with_no_layer": 0.1}, "r2SCAN": {"vacuum_step_hafnia_less_silica_eV": -2.364, "slab_gap_eV": 3.521, "highest_filled_state_shares": {"O": 0.98, "Si": 0.01, "Hf": 0.0, "Gd": 0.01, "Ta": 0.01}, "lowest_empty_state_shares": {"O": 0.14, "Si": 0.0, "Hf": 0.84, "Gd": 0.0, "Ta": 0.02}, "threshold_shift_V": 0.95, "largest_force_left_eV_per_angstrom": 0.809, "dopants": {"Gd": {"effective_coordination_number": 5.1, "oxygen_bond_angstrom": 2.271, "share_of_its_oxygens_on_Si": 0.32, "share_of_its_oxygens_on_Hf": 0.68}, "Ta": {"effective_coordination_number": 4.39, "oxygen_bond_angstrom": 1.905, "share_of_its_oxygens_on_Si": 0.32, "share_of_its_oxygens_on_Hf": 0.53}}, "Si_O_Si_bridges": 42, "oxygens_on_one_Si": 13, "O_O_bonds": 0}, "structure_from_the_learned_potentials": {"cell_angstrom": [10.5, 10.5, 29.0], "elements": "O O O O O Si Si O Si Si Si O Si Si O O O Si O Si Si O O Si Si Si O O O O O Si O O O O O O O O Si O O O Si O O O O O O O O Si O O O Si Si O Si Si Si O Si O Si O O O O O Hf O O O Hf O Hf O O O O O O O Hf O O O Hf Hf O O O O Hf O O O O O O Hf Hf O Hf O Hf O O Hf O O Hf Hf O O Hf O Hf O Hf O Hf O Hf O O Hf O Hf O O Hf O O O O O O O Hf Hf O Gd Ta O O O O O Ta O O Gd O O O O Ta Gd Ta O O Gd O O", "tags": "101011000000111100101101001100010011001110100001010111001011010010110110211222221212112212212221212111111112222111222112211211122212121221211211111111111111111111111111", "positions_angstrom": [[7.549, 0.316, 11.724], [6.463, 9.793, 5.053], [8.65, 6.086, 11.833], [7.145, 3.904, 5.434], [4.428, 7.107, 14.331], [9.357, 0.783, 8.834], [5.062, 9.721, 5.891], [4.737, 3.018, 5.977], [2.286, 0.317, 5.971], [1.471, 7.931, 7.24], [6.609, 5.971, 8.326], [3.157, 4.156, 7.707], [3.202, 6.315, 11.4], [8.984, 7.602, 12.403], [1.142, 8.156, 8.893], [3.495, 7.88, 11.133], [5.326, 6.929, 7.952], [5.747, 4.28, 6.169], [10.136, 8.157, 11.39], [3.699, 2.698, 7.167], [0.59, 8.978, 10.247], [5.061, 2.677, 10.849], [3.79, 0.089, 5.335], [2.931, 6.569, 14.329], [8.681, 3.822, 6.002], [6.807, 9.943, 8.32], [10.014, 10.066, 9.655], [7.532, 8.354, 12.227], [4.597, 8.189, 5.781], [6.177, 4.528, 7.72], [0.676, 4.201, 8.346], [3.965, 1.903, 9.933], [8.748, 3.639, 7.622], [8.982, 10.395, 5.114], [2.356, 6.254, 12.823], [6.836, 6.018, 9.897], [1.889, 9.407, 6.682], [8.011, 6.479, 7.606], [9.789, 2.177, 9.544], [7.717, 0.746, 8.739], [2.205, 4.221, 9.068], [4.516, 2.015, 8.386], [4.969, 2.386, 16.1], [9.978, 0.842, 7.33], [9.97, 1.032, 5.714], [5.452, 10.163, 7.43], [8.366, 7.775, 5.291], [2.569, 2.834, 9.888], [2.732, 6.909, 6.987], [1.782, 9.626, 11.107], [0.962, 0.732, 5.107], [3.423, 10.189, 13.149], [3.823, 0.377, 10.46], [3.446, 9.602, 11.538], [9.45, 2.54, 5.355], [2.49, 1.681, 6.844], [6.644, 9.138, 9.708], [7.912, 9.303, 5.632], [6.736, 9.48, 11.294], [5.265, 9.332, 11.915], [9.066, 6.73, 6.346], [7.928, 5.175, 10.704], [4.341, 6.862, 6.642], [4.889, 5.607, 5.737], [4.692, 2.61, 17.67], [9.337, 5.275, 5.664], [9.761, 3.629, 8.856], [4.198, 2.779, 13.351], [0.046, 7.358, 6.676], [2.494, 5.483, 10.116], [9.218, 4.704, 9.903], [7.828, 9.237, 7.266], [9.448, 9.415, 22.407], [6.016, 3.544, 18.116], [7.377, 8.663, 15.799], [0.061, 0.665, 22.128], [6.78, 7.665, 23.498], [5.628, 2.415, 23.937], [4.189, 2.413, 22.418], [2.82, 9.407, 23.88], [8.61, 9.296, 20.194], [0.376, 5.916, 23.943], [4.669, 9.929, 15.899], [5.629, 5.918, 23.937], [6.699, 2.049, 20.03], [0.796, 4.459, 19.365], [6.781, 4.166, 23.503], [2.819, 5.91, 23.891], [4.139, 9.468, 20.113], [0.062, 4.163, 22.131], [9.446, 2.415, 22.41], [2.6, 8.028, 19.772], [2.783, 0.664, 21.932], [5.309, 4.163, 22.121], [2.82, 2.406, 23.896], [6.988, 10.398, 18.004], [9.447, 5.915, 22.406], [9.347, 0.967, 18.046], [0.377, 2.412, 23.947], [8.791, 4.093, 18.306], [0.549, 3.546, 16.8], [3.572, 3.794, 17.985], [6.552, 5.881, 16.465], [8.06, 0.665, 19.667], [8.306, 6.789, 15.935], [3.536, 5.924, 19.965], [7.624, 7.507, 19.766], [5.31, 7.661, 22.112], [4.192, 5.911, 22.417], [2.786, 7.651, 21.932], [8.068, 2.419, 23.875], [5.106, 9.635, 17.792], [9.002, 10.149, 14.337], [3.859, 2.48, 20.404], [1.529, 7.66, 23.516], [1.527, 4.16, 23.523], [8.036, 4.165, 21.918], [6.568, 5.654, 19.815], [7.474, 3.828, 19.85], [8.036, 0.669, 21.918], [6.777, 0.666, 23.501], [9.183, 6.096, 20.277], [2.898, 0.686, 19.87], [8.068, 9.416, 23.868], [2.679, 4.034, 19.806], [1.614, 2.062, 19.213], [10.371, 2.642, 18.476], [2.784, 4.153, 21.939], [0.378, 9.413, 23.944], [4.193, 9.412, 22.409], [6.049, 0.646, 13.945], [1.529, 0.661, 23.519], [1.565, 9.674, 19.91], [0.064, 7.666, 22.122], [10.063, 5.804, 18.494], [5.629, 9.415, 23.93], [8.068, 5.919, 23.87], [8.528, 7.15, 18.016], [8.039, 7.663, 21.915], [1.066, 7.204, 18.697], [9.258, 2.4, 20.258], [5.307, 0.665, 22.116], [8.546, 10.303, 16.375], [4.096, 1.108, 14.478], [7.925, 1.544, 15.632], [5.187, 5.843, 18.123], [7.943, 0.933, 13.547], [2.362, 1.953, 15.198], [0.587, 3.978, 13.89], [8.949, 2.368, 13.132], [5.888, 7.928, 18.641], [2.006, 7.692, 15.133], [1.645, 3.66, 15.292], [4.546, 5.405, 11.802], [4.288, 1.08, 18.265], [8.984, 4.459, 13.406], [6.56, 3.98, 13.882], [10.478, 6.569, 16.548], [0.01, 9.352, 16.665], [8.695, 4.866, 15.446], [5.392, 3.811, 12.35], [7.004, 3.608, 15.985], [1.226, 8.006, 16.809], [2.797, 5.204, 15.269], [9.116, 7.183, 13.966], [5.631, 8.818, 14.176], [3.102, 8.38, 17.767], [7.247, 3.996, 11.513]]}, "structure_after_r2SCAN": {"cell_angstrom": [10.5, 10.5, 29.0], "elements": "O O O O O Si Si O Si Si Si O Si Si O O O Si O Si Si O O Si Si Si O O O O O Si O O O O O O O O Si O O O Si O O O O O O O O Si O O O Si Si O Si Si Si O Si O Si O O O O O Hf O O O Hf O Hf O O O O O O O Hf O O O Hf Hf O O O O Hf O O O O O O Hf Hf O Hf O Hf O O Hf O O Hf Hf O O Hf O Hf O Hf O Hf O Hf O O Hf O Hf O O Hf O O O O O O O Hf Hf O Gd Ta O O O O O Ta O O Gd O O O O Ta Gd Ta O O Gd O O", "tags": "101011000000111100101101001100010011001110100001010111001011010010110110211222221212112212212221212111111112222111222112211211122212121221211211111111111111111111111111", "positions_angstrom": [[7.316, 0.291, 11.666], [6.463, 9.793, 5.053], [8.569, 6.008, 11.867], [7.145, 3.904, 5.434], [4.116, 7.006, 14.392], [9.324, 0.779, 8.816], [5.062, 9.721, 5.891], [4.737, 3.018, 5.977], [2.286, 0.317, 5.971], [1.471, 7.931, 7.24], [6.609, 5.971, 8.326], [3.157, 4.156, 7.707], [3.12, 6.176, 11.408], [8.841, 7.565, 12.348], [1.089, 8.118, 8.872], [3.335, 7.754, 11.174], [5.326, 6.929, 7.952], [5.747, 4.28, 6.169], [9.991, 8.076, 11.311], [3.699, 2.698, 7.167], [0.45, 8.903, 10.192], [4.964, 2.427, 10.835], [3.79, 0.089, 5.335], [2.65, 6.41, 14.303], [8.681, 3.822, 6.002], [6.807, 9.943, 8.32], [9.896, 10.009, 9.617], [7.372, 8.262, 12.11], [4.597, 8.189, 5.781], [6.177, 4.528, 7.72], [0.676, 4.201, 8.346], [3.843, 1.77, 9.852], [8.748, 3.639, 7.622], [8.982, 10.395, 5.114], [2.208, 6.016, 12.782], [6.831, 6.053, 9.892], [1.889, 9.407, 6.682], [8.011, 6.479, 7.606], [9.8, 2.158, 9.531], [7.683, 0.767, 8.729], [2.185, 4.175, 9.041], [4.516, 2.015, 8.386], [4.663, 2.189, 15.926], [9.978, 0.842, 7.33], [9.97, 1.032, 5.714], [5.452, 10.163, 7.43], [8.366, 7.775, 5.291], [2.505, 2.758, 9.835], [2.732, 6.909, 6.987], [1.632, 9.538, 11.055], [0.962, 0.732, 5.107], [3.242, 10.052, 13.018], [3.639, 0.24, 10.3], [3.283, 9.484, 11.424], [9.45, 2.54, 5.355], [2.49, 1.681, 6.844], [6.631, 9.073, 9.646], [7.912, 9.303, 5.632], [6.607, 9.416, 11.219], [5.097, 9.264, 11.729], [9.066, 6.73, 6.346], [7.862, 5.142, 10.693], [4.341, 6.862, 6.642], [4.889, 5.607, 5.737], [4.141, 2.426, 17.429], [9.337, 5.275, 5.664], [9.757, 3.618, 8.855], [3.879, 2.766, 13.252], [0.046, 7.358, 6.676], [2.447, 5.4, 10.105], [9.181, 4.653, 9.936], [7.828, 9.237, 7.266], [8.756, 9.2, 22.079], [5.309, 3.509, 17.936], [6.969, 8.5, 15.61], [-0.632, 0.45, 21.799], [6.087, 7.449, 23.17], [4.936, 2.199, 23.609], [3.496, 2.198, 22.09], [2.128, 9.191, 23.552], [8.012, 9.101, 19.923], [-0.316, 5.7, 23.615], [4.226, 9.814, 15.696], [4.936, 5.703, 23.609], [6.112, 1.887, 19.662], [0.192, 4.236, 19.141], [6.088, 3.95, 23.175], [2.126, 5.694, 23.563], [3.543, 9.261, 19.845], [-0.631, 3.948, 21.802], [8.753, 2.2, 22.082], [2.073, 7.767, 19.461], [2.09, 0.448, 21.604], [4.616, 3.948, 21.793], [2.127, 2.19, 23.568], [6.458, 10.265, 17.735], [8.754, 5.7, 22.078], [8.869, 0.694, 17.878], [-0.316, 2.197, 23.619], [8.169, 3.878, 17.977], [0.038, 3.358, 16.629], [2.823, 3.443, 17.563], [6.155, 5.719, 16.159], [7.476, 0.485, 19.395], [7.932, 6.664, 15.663], [2.935, 5.682, 19.688], [7.062, 7.293, 19.437], [4.617, 7.446, 21.784], [3.499, 5.696, 22.089], [2.094, 7.436, 21.603], [7.375, 2.203, 23.547], [4.614, 9.514, 17.553], [8.556, 10.048, 14.178], [3.248, 2.283, 20.082], [0.836, 7.445, 23.188], [0.834, 3.945, 23.195], [7.344, 3.95, 21.59], [5.955, 5.541, 19.458], [6.823, 3.704, 19.529], [7.344, 0.454, 21.59], [6.084, 0.45, 23.172], [8.545, 5.822, 19.973], [2.28, 0.463, 19.548], [7.375, 9.2, 23.54], [2.08, 3.814, 19.49], [0.984, 1.848, 18.998], [9.769, 2.424, 18.241], [2.091, 3.937, 21.611], [-0.315, 9.197, 23.616], [3.501, 9.196, 22.081], [5.725, 0.535, 13.861], [0.836, 0.446, 23.19], [1.026, 9.427, 19.429], [-0.628, 7.45, 21.794], [9.522, 5.574, 18.226], [4.936, 9.2, 23.602], [7.376, 5.703, 23.542], [8.066, 6.968, 17.739], [7.346, 7.447, 21.587], [0.529, 6.939, 18.465], [8.628, 2.229, 19.971], [4.614, 0.45, 21.788], [8.14, 10.098, 16.172], [3.804, 1.014, 14.306], [7.697, 1.446, 15.553], [4.582, 5.827, 17.598], [7.643, 1.0, 13.469], [2.104, 1.781, 15.202], [0.624, 3.884, 13.907], [8.964, 2.139, 12.97], [5.398, 7.8, 18.316], [1.567, 7.491, 14.915], [1.478, 3.5, 15.433], [4.484, 5.29, 11.802], [3.716, 0.892, 18.008], [9.072, 4.222, 13.247], [6.532, 3.125, 13.673], [10.03, 6.304, 16.315], [-0.481, 9.116, 16.451], [8.294, 4.768, 15.124], [5.248, 3.591, 12.248], [6.697, 3.456, 15.9], [0.741, 7.761, 16.574], [2.594, 5.148, 15.394], [8.955, 7.265, 13.928], [5.296, 8.738, 13.976], [2.664, 7.976, 17.495], [7.108, 3.972, 11.434]]}, "run_times": ["melt and quench of 2 cells with the learned potential PET-MAD, 64 runs (168 atoms): 2,312 to 5,656 s each on 4 vCPUs (AMD EPYC, Intel Xeon).", "r²SCAN relaxation in VASP, 128 runs (168 atoms): 1,260 to 5,704 s each on 16 vCPUs (AMD EPYC, Intel Xeon).", "HSE06 single point in VASP, 4 runs (168 atoms): 2,047 to 4,325 s each on 16 vCPUs (AMD EPYC)."]}